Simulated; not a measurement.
{"material": "amorphous SiO₂/largely crystalline HfO₂ with an oxide layer of 50% Mg and 50% W, at 3.6×10¹⁴ cations/cm²", "family": "thinner and thicker dipole layers between amorphous silica and largely crystalline hafnia", "design": {"dopant": "Mg", "codopant": "W", "share": 50, "cations": 4}, "added_cations_1e14_per_cm2": {"Mg": 1.81, "W": 1.81}, "method": "Learned potentials made this structure. NEP89 quenched the two films, and PET-MAD relaxed them, and then, with every mass set to 25 u, melted the middle of the stack at 5000 K, held it at 3200 K for 4.5 ps, cooled it to 1400 K in 9 ps and then to 100 K, and relaxed it. r²SCAN at 500 eV (PAW, Γ point, dipole correction) then relaxed it for up to 12 steps, towards 0.12 eV/Å. Atoms tagged 0 stayed where the potentials put them, and those tagged 2 moved as one body. The undoped stacks' and crystalline oxides' values were calculated beforehand in the DFT code, with the same PAW files. A threshold shift is the vacuum step of a blank, which is the same stack with a layer of HfO₂, less this stack's. The blank's layer has as many cations as this one. What HSE06 adds to the blank is taken from a blank with eight. No cell was tested for whether bonds still join the silica to the hafnia.", "check_against_measurements": "At this dose the method failed its check. With La, Al and Y, mean shifts from the blank were 0.165 V off, where predicting no shift gives 0.166, though the three came out in the measured order. From the stack with no layer, which wasn't the check's zero, they were 0.05 V off. The measured values were interpolated or scaled from other doses, and the other elements and quantities are unchecked at this one. Measured with Mg alone, in other stacks: −0.2 V (Ritzenthaler et al., ICICDT 2015) and −0.5 V (Sato et al., VLSI Symposium 2008), both at unknown doses. No measured shift was compared for W.", "limits": "There is no silicon channel, gate metal or fixed charge, and the layer was put at the interface by hand. The potentials have no explicit long-range electrostatics. PET-MAD's energies favour large dipoles more than r²SCAN's do, so it probably exaggerates differences between layers. The slab's free faces can set its gap. The melt's height is fixed by an assumed volume for each oxide, which the added thickness mostly repeats.", "note": "This is one small glass. Its step scatters from glass to glass by 0.6 to 1.2 V, depending on the layer, so only the mean of many is a prediction. A state's shares are as the DFT code divides it among the atoms, and another division would give other shares.", "zero_of_the_shifts": "The blank only adds HfO₂ to HfO₂, which should shift nothing, yet its vacuum step lies 0.21 ± 0.05 V from that of the stack with no layer, for an unknown cause. So the zero of these shifts is unsure by about that much, and those from the blank were mostly more negative than the measured ones.", "threshold_shift_of_all_cells_V": {"mean": -0.209, "standard_error": 0.069, "cells": 128, "mean_from_the_stack_with_no_layer": 0.004}, "r2SCAN": {"vacuum_step_hafnia_less_silica_eV": -1.577, "slab_gap_eV": 3.883, "highest_filled_state_shares": {"O": 0.95, "Si": 0.0, "Hf": 0.05, "Mg": 0.0, "W": 0.0}, "lowest_empty_state_shares": {"O": 0.41, "Si": 0.0, "Hf": 0.08, "Mg": 0.02, "W": 0.49}, "threshold_shift_V": 0.914, "largest_force_left_eV_per_angstrom": 0.117, "dopants": {"Mg": {"effective_coordination_number": 4.22, "oxygen_bond_angstrom": 2.003, "share_of_its_oxygens_on_Si": 0.57, "share_of_its_oxygens_on_Hf": 0.57}, "W": {"effective_coordination_number": 4.18, "oxygen_bond_angstrom": 1.805, "share_of_its_oxygens_on_Si": 0.0, "share_of_its_oxygens_on_Hf": 0.89}}, "Si_O_Si_bridges": 45, "oxygens_on_one_Si": 6, "O_O_bonds": 0}, "structure_from_the_learned_potentials": {"cell_angstrom": [10.5, 10.5, 28.0], "elements": "O Si Si O Si Si O O O O O O O O Si Si O Si O O Si O Si O O O O O O O O O Si Si Si Si O Si O O O O O O O O O Si Si Si O O Si O Si Si Si O O Si O Si O O O O O O O O Si O O O O Hf O Hf Hf O O Hf O O Hf O O O O O O O O O Hf O O O O Hf Hf O Hf Hf Hf O O Hf O Hf O O Hf Hf Hf O Hf O Hf Hf O Hf O O O O O O O O O O O O Hf O O Hf O O Hf Hf O O O O O O Mg O W O O W O Mg", "tags": "001111010100100111101010100001111000001110011111100001000101111000001001212112212111211222221112121212211222212222211212111111122121111222211212111111111111", "positions_angstrom": [[3.792, 8.636, 7.698], [7.759, 6.128, 5.964], [9.851, 1.022, 9.456], [5.801, 9.656, 12.244], [10.426, 8.721, 8.904], [1.668, 9.949, 10.801], [2.529, 9.743, 5.768], [4.107, 5.505, 9.938], [0.84, 8.974, 7.572], [9.609, 7.351, 9.002], [9.82, 1.981, 8.1], [0.315, 0.647, 6.08], [0.942, 8.651, 10.162], [5.934, 2.507, 5.674], [5.158, 8.145, 8.439], [5.949, 0.701, 11.862], [7.892, 3.707, 11.875], [3.192, 1.115, 9.153], [4.579, 1.502, 12.224], [5.305, 6.587, 8.056], [0.67, 2.096, 13.865], [7.894, 6.068, 7.576], [5.1, 6.541, 10.761], [7.062, 10.428, 5.628], [6.458, 3.239, 9.68], [6.581, 5.103, 5.516], [7.075, 1.338, 7.826], [5.059, 8.904, 5.391], [7.426, 7.683, 5.556], [5.242, 8.018, 10.033], [1.948, 9.566, 12.33], [6.23, 0.718, 10.274], [7.331, 4.364, 10.511], [0.003, 4.905, 6.103], [1.467, 10.311, 6.853], [2.9, 5.617, 5.898], [6.392, 8.9, 7.696], [5.436, 4.038, 5.982], [3.352, 3.909, 12.494], [4.58, 7.159, 12.199], [8.869, 1.722, 10.523], [0.161, 3.307, 5.95], [8.515, 2.015, 5.777], [6.467, 5.693, 10.904], [2.02, 1.716, 12.829], [0.712, 0.736, 10.353], [3.013, 2.329, 10.265], [8.503, 2.211, 12.036], [6.096, 1.749, 9.046], [7.073, 1.446, 6.208], [10.377, 5.223, 7.702], [4.625, 1.343, 8.406], [3.629, 8.592, 6.062], [8.654, 4.903, 9.73], [6.535, 8.962, 6.057], [9.963, 1.967, 6.48], [4.356, 5.309, 8.321], [1.004, 3.403, 14.737], [9.2, 5.596, 5.382], [3.26, 2.456, 11.91], [3.098, 10.267, 10.07], [5.247, 8.452, 13.126], [9.42, 10.006, 9.01], [1.372, 5.433, 5.43], [4.016, 4.548, 5.31], [2.956, 5.472, 7.523], [5.168, 4.098, 7.597], [2.117, 0.875, 7.927], [9.803, 2.212, 12.984], [3.246, 7.139, 5.49], [9.157, 5.873, 8.555], [7.28, 1.295, 12.597], [4.234, 7.348, 22.69], [0.711, 0.693, 14.659], [0.737, 10.163, 22.645], [4.111, 2.215, 16.699], [2.514, 9.32, 17.409], [0.736, 3.543, 21.155], [4.237, 8.794, 21.168], [9.58, 3.968, 17.12], [5.988, 4.958, 20.673], [2.551, 7.619, 18.482], [7.911, 0.502, 18.143], [3.934, 8.897, 13.945], [4.236, 3.542, 21.157], [7.504, 2.768, 15.547], [6.697, 6.134, 16.142], [5.988, 10.208, 20.683], [0.735, 4.908, 22.63], [7.734, 10.162, 22.644], [7.738, 4.909, 22.63], [2.486, 4.957, 20.674], [7.578, 8.743, 19.148], [5.95, 1.027, 16.788], [2.226, 0.395, 18.537], [7.734, 2.104, 22.686], [9.083, 7.427, 14.299], [7.734, 7.349, 22.688], [5.559, 3.828, 16.97], [5.985, 6.204, 22.26], [7.532, 8.077, 15.607], [4.234, 2.102, 22.688], [0.736, 8.796, 21.17], [1.201, 4.193, 17.087], [7.569, 4.43, 17.263], [2.487, 2.428, 20.872], [9.486, 7.682, 20.878], [7.736, 8.796, 21.169], [9.485, 10.208, 20.688], [6.146, 7.235, 18.632], [5.985, 7.681, 20.877], [2.485, 10.209, 20.685], [9.485, 6.203, 22.26], [9.484, 0.961, 22.269], [2.486, 6.204, 22.26], [2.194, 2.093, 17.425], [9.465, 9.429, 18.466], [0.736, 2.105, 22.684], [9.583, 2.36, 18.495], [5.985, 0.957, 22.267], [0.217, 0.604, 18.654], [2.444, 10.372, 14.163], [1.128, 6.325, 13.216], [3.601, 6.099, 14.63], [0.753, 8.553, 19.094], [3.169, 4.053, 16.153], [7.792, 3.21, 18.904], [9.485, 2.429, 20.874], [4.24, 10.16, 22.642], [0.448, 5.837, 15.82], [4.237, 4.908, 22.63], [4.441, 8.722, 19.131], [9.494, 1.442, 16.598], [0.681, 3.442, 18.998], [5.9, 10.298, 18.447], [9.487, 4.957, 20.672], [5.984, 2.429, 20.873], [7.734, 3.544, 21.155], [2.486, 7.683, 20.878], [4.23, 1.009, 18.527], [4.667, 5.53, 16.155], [2.486, 0.959, 22.267], [7.727, 10.188, 15.108], [0.736, 7.349, 22.689], [6.387, 7.852, 14.027], [1.8, 5.911, 17.902], [7.524, 5.914, 18.564], [3.644, 1.121, 15.162], [2.867, 7.345, 13.302], [6.197, 8.683, 17.128], [0.308, 7.089, 14.608], [1.407, 8.492, 14.842], [9.175, 8.482, 16.813], [7.772, 1.129, 16.163], [4.366, 6.539, 17.84], [2.524, 4.502, 14.114]]}, "structure_after_r2SCAN": {"cell_angstrom": [10.5, 10.5, 28.0], "elements": "O Si Si O Si Si O O O O O O O O Si Si O Si O O Si O Si O O O O O O O O O Si Si Si Si O Si O O O O O O O O O Si Si Si O O Si O Si Si Si O O Si O Si O O O O O O O O Si O O O O Hf O Hf Hf O O Hf O O Hf O O O O O O O O O Hf O O O O Hf Hf O Hf Hf Hf O O Hf O Hf O O Hf Hf Hf O Hf O Hf Hf O Hf O O O O O O O O O O O O Hf O O Hf O O Hf Hf O O O O O O Mg O W O O W O Mg", "tags": "001111010100100111101010100001111000001110011111100001000101111000001001212112212111211222221112121212211222212222211212111111122121111222211212111111111111", "positions_angstrom": [[3.792, 8.636, 7.698], [7.759, 6.128, 5.964], [9.842, 1.008, 9.441], [5.71, 9.606, 12.317], [10.415, 8.715, 8.892], [1.67, 9.929, 10.76], [2.529, 9.743, 5.768], [4.1, 5.467, 9.928], [0.84, 8.974, 7.572], [9.592, 7.351, 9.001], [9.82, 1.981, 8.1], [0.315, 0.647, 6.08], [0.937, 8.631, 10.141], [5.934, 2.507, 5.674], [5.158, 8.145, 8.439], [5.915, 0.631, 11.853], [7.886, 3.663, 11.877], [3.193, 1.105, 9.142], [4.575, 1.479, 12.183], [5.305, 6.587, 8.056], [0.653, 1.915, 13.8], [7.894, 6.068, 7.576], [5.103, 6.495, 10.729], [7.062, 10.428, 5.628], [6.461, 3.191, 9.698], [6.581, 5.103, 5.516], [7.075, 1.338, 7.826], [5.059, 8.904, 5.391], [7.426, 7.683, 5.556], [5.236, 7.991, 10.035], [1.963, 9.53, 12.279], [6.208, 0.636, 10.262], [7.343, 4.327, 10.504], [0.003, 4.905, 6.103], [1.467, 10.311, 6.853], [2.9, 5.617, 5.898], [6.392, 8.9, 7.696], [5.436, 4.038, 5.982], [3.346, 3.856, 12.47], [4.537, 7.058, 12.161], [8.846, 1.689, 10.503], [0.161, 3.307, 5.95], [8.515, 2.015, 5.777], [6.472, 5.656, 10.879], [1.995, 1.666, 12.782], [0.705, 0.712, 10.332], [2.986, 2.305, 10.249], [8.476, 2.154, 12.018], [6.098, 1.707, 9.057], [7.073, 1.446, 6.208], [10.377, 5.223, 7.702], [4.625, 1.343, 8.406], [3.629, 8.592, 6.062], [8.658, 4.879, 9.72], [6.535, 8.962, 6.057], [9.963, 1.967, 6.48], [4.356, 5.309, 8.321], [0.974, 3.154, 14.786], [9.2, 5.596, 5.382], [3.239, 2.401, 11.89], [3.104, 10.245, 10.042], [5.193, 8.324, 13.113], [9.407, 9.997, 8.991], [1.372, 5.433, 5.43], [4.016, 4.548, 5.31], [2.956, 5.472, 7.523], [5.168, 4.098, 7.597], [2.117, 0.875, 7.927], [9.782, 2.139, 12.954], [3.246, 7.139, 5.49], [9.157, 5.873, 8.555], [7.26, 1.219, 12.568], [4.251, 6.674, 22.566], [0.645, 0.487, 14.535], [0.753, 9.488, 22.521], [4.174, 1.778, 16.617], [2.51, 8.906, 17.392], [0.753, 2.868, 21.031], [4.253, 8.12, 21.044], [9.61, 3.448, 17.05], [6.005, 4.283, 20.55], [2.568, 7.119, 18.367], [7.912, -0.044, 18.064], [3.876, 8.632, 13.98], [4.252, 2.867, 21.033], [7.574, 2.26, 15.481], [6.736, 5.742, 16.114], [6.004, 9.533, 20.56], [0.752, 4.234, 22.506], [7.75, 9.487, 22.52], [7.755, 4.235, 22.506], [2.503, 4.282, 20.55], [7.634, 8.149, 19.007], [5.963, 0.522, 16.694], [2.275, -0.014, 18.504], [7.75, 1.43, 22.562], [9.038, 6.923, 14.159], [7.75, 6.674, 22.565], [5.624, 3.345, 16.845], [6.001, 5.53, 22.136], [7.539, 7.633, 15.466], [4.25, 1.428, 22.564], [0.753, 8.121, 21.046], [1.224, 3.704, 17.011], [7.619, 3.922, 17.205], [2.503, 1.753, 20.749], [9.503, 7.007, 20.754], [7.752, 8.121, 21.045], [9.501, 9.534, 20.564], [6.192, 6.709, 18.432], [6.001, 7.007, 20.753], [2.502, 9.534, 20.562], [9.502, 5.528, 22.136], [9.501, 0.286, 22.145], [2.502, 5.529, 22.136], [2.258, 1.652, 17.341], [9.51, 8.886, 18.338], [0.752, 1.43, 22.561], [9.608, 1.802, 18.395], [6.002, 0.282, 22.143], [0.255, 0.049, 18.609], [2.357, 10.076, 14.157], [1.17, 5.96, 13.273], [3.605, 5.809, 14.658], [0.715, 7.899, 18.961], [3.218, 3.621, 16.06], [7.8, 2.63, 18.777], [9.501, 1.755, 20.751], [4.256, 9.486, 22.518], [0.443, 5.562, 15.863], [4.253, 4.233, 22.506], [4.479, 8.14, 19.007], [9.524, 0.866, 16.547], [0.716, 2.845, 18.901], [5.912, 9.776, 18.356], [9.503, 4.282, 20.549], [6.0, 1.754, 20.75], [7.751, 2.869, 21.032], [2.503, 7.008, 20.754], [4.282, 0.538, 18.475], [4.707, 5.056, 16.05], [2.502, 0.284, 22.144], [7.771, 9.76, 14.942], [0.752, 6.674, 22.565], [6.354, 7.619, 13.918], [1.858, 5.367, 17.878], [7.533, 5.346, 18.536], [3.66, 0.79, 15.046], [2.895, 7.02, 13.347], [6.218, 8.236, 16.989], [0.264, 6.754, 14.601], [1.322, 8.217, 14.759], [9.233, 8.011, 16.621], [7.788, 0.616, 16.09], [4.382, 6.02, 17.722], [2.456, 4.284, 14.1]]}, "run_times": ["melt and quench of 2 cells with the learned potential PET-MAD, 64 runs (156 atoms): 2,168 to 6,032 s each on 4 vCPUs (AMD EPYC, Intel Xeon).", "r²SCAN relaxation, 128 runs (156 atoms): 76 to 901 s each on 16 vCPUs (AMD EPYC, Intel Xeon).", "HSE06 single point, 4 runs (156 atoms): 387 to 695 s each on 16 vCPUs (AMD EPYC)."]}